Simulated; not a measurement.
{"formula": "ZnMnN", "space_group": "R3m", "property": "electric field gradients and quadrupole couplings", "method": {"name": "r²SCAN", "program": "dft", "known_error": "In our tests on 74 crystals, none a known magnet or with a U, 83 quadrupole couplings lay typically 10% from the measured ones, but small ones can be far off, and in four salts with nearly degenerate d orbitals Fe's Mössbauer splittings were mostly 1.6 to 3 times too large."}, "notes": ["The gradients are for atoms at rest. Vzz is the tensor's principal value of largest size. A coupling is the size of eQVzz/h, for the isotope's tabulated quadrupole moment Q (Stone, IAEA, INDC(NDS)-0833, 2021).", "The gradients are those of the magnetic state, whose order, uneven filling of the orbitals or slight distortion can give a site a gradient or an asymmetry that the structure's symmetry forbids. Where it makes a site's atoms differ, the largest is given. An NQR line leaves out the hyperfine field of that order, which would split it.", "The remaining notes are on the crystal's structure and ground state.", "r²SCAN can give a metal moments that are too large, or that the real one lacks, and can choose the wrong order."], "caution": "Some of these results are doubtful; see the notes after them.", "values": {"sites": {"Zn": {"Vzz_1e21_V_per_m2": -10.1, "asymmetry": 0.08, "isotope": "67Zn", "quadrupole_coupling_size_MHz": 29.9, "highest_NQR_line_MHz": 8.97}, "Mn": {"Vzz_1e21_V_per_m2": -3.1, "asymmetry": 0.35, "Vzz_axis": "towards a neighbouring N", "isotope": "55Mn", "quadrupole_coupling_size_MHz": 24.7, "highest_NQR_line_MHz": 7.25}, "N": {"Vzz_1e21_V_per_m2": -0.7, "asymmetry": 0.28, "isotope": "14N", "quadrupole_coupling_size_MHz": 0.348, "highest_NQR_line_MHz": 0.285}}}, "structure": {"cell": {"a": 2.879, "c": 14.817}, "sites": [["Zn", "3a", 0, 0, 0], ["Mn", "3a", 0, 0, 0.475], ["N", "3a", 0, 0, 0.8687]], "relaxed_in": "r²SCAN", "starting_structure": "a calculated one from the Alexandria database"}, "ground_state": {"method": "r²SCAN", "program": "dft", "energy_above_hull_meV_per_atom": 132, "magnetic_order": "antiferromagnetic"}, "notes_on_the_results": {"notes": ["By Löwdin's projections, Mn's d orbitals hold 5.58 electrons, and dxy + dx²−y² − (dxz + dyz)/2 − dz² is −0.15, with z along the axis of Vzz. These counts move charge from anions to cations, so they compare only between sites with like neighbours, and to about 0.03 electron. A positive imbalance makes Vzz more positive, but uneven p orbitals, which aren't counted, often outweigh it.", "At Zn and N, a coarser mesh of k-points may change the gradient by up to a quarter, or by 0.04 × 10²¹ V/m² where it is small.", "The remaining notes are on the crystal's structure and ground state.", "In its magnetic order, a distortion strains the crystal by up to 1.3% and shifts atoms by up to 0.02 Å, which is averaged out in the structure that is given."]}, "run_times": {"this_property": ["r²SCAN single point with electric field gradients, 2 runs (6 atoms, spin-polarised): 43 s (3,024 k-points) and 77 s (5,488 k-points) on 16 vCPUs (AMD EPYC).", "r²SCAN single point (6 atoms, 3,456 k-points, spin-polarised): 68 s on 16 vCPUs (AMD EPYC).", "Together these used 50 vCPU-minutes."]}}